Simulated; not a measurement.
{"fragment": "SiF2N(CH3)2", "formula": "SiC2H6NF2", "face": "tetragonal MoSi₂(112)", "about": "Part of a network of reactions for the thermal atomic layer deposition of MoSi2 on itself. The slab was cut from the crystal at rev-vdW-DF2's lattice (a = 3.215, c = 7.867 Å), and is 8.3 Å thick, with its lowest 57% of atoms held and Si outermost. In rev-vdW-DF2 it had the lowest surface energy of 19 endings of 9 low-index faces that aren't polar, each in its smallest cell, at chemical potentials midway between those of the film's equilibria with its two neighbouring solids. In rev-vdW-DF2's tests of this slab with Cl, CO and an adatom, a finer k-mesh than the energies' moved an energy of adsorption by up to 0.02 eV (1.8%), a wider cell (where the site was the same) by 0.03 eV (2.3%), and more held layers by 0.09 eV (7.4%), where the percentages are of those energies' mean size. Its outer atoms shift off their symmetric places, in patterns that lie within 0.02 eV a cell of one another. The film is taken to be this form of the crystal, though it may grow in another, or be amorphous.", "method": "Plane-wave PAW DFT. rev-vdW-DF2 made the structures and vibrations, from starts that learned potentials proposed, and r²SCAN+rVV10, optB88-vdW and RPBE are single points on those structures. optB88-vdW is close kin to rev-vdW-DF2, so their agreement shows little, and RPBE has no dispersion, so it binds large fragments too weakly. A star marks what is adsorbed. Each fragment is alone in its cell on a clean face, where a film that grows is crowded and rough. Energies are electronic, with no zero-point energy unless they say so. The slab is Mo24Si60, with its lowest 48 atoms held, in a cell of 1.24 nm² by 25 Å, with a dipole correction. Its k-mesh is 2×2 shifted for structures and 3×3 for energies, which are extrapolated from a Gaussian smearing of 0.2 eV. Each energy had a search for lower electronic states. rev-vdW-DF2's also tested for a magnet, and the other methods have spin only where it found one. Free molecules and solids were relaxed in rev-vdW-DF2 too, in cells and meshes of their own, and each method has one cutoff for them and the slab. Atoms count as bonded within 1.22 times the sum of their covalent radii plus 0.1 Å, and hollows of different stacking aren't told apart. Wavenumbers are with the slab held still, so by the reduced mass the stretch of a bond to one of its atoms is too low, by up to about half where that atom is much the lighter.", "search": "The learned potential PET-MAD relaxed 112 starts, which were made by docking it at random sites. It then tried 96 changes to the lowest. Another learned potential relaxed 144 more starts. DFT relaxed 5 of the proposed structures.", "known_errors": ["Against 9 binding energies of H, O and small molecules on Ru, Rh and Ir, derived from measurements, the mean absolute error was 0.33 eV (29% of the mean size) in rev-vdW-DF2, 0.49 (43%) in r²SCAN+rVV10, 0.33 (29%) in optB88-vdW and 0.29 (25%) in RPBE. In rev-vdW-DF2, all of them were too strong. RPBE's error is mostly that of NH₃ and two alkanes, which it binds too weakly or not at all. In rev-vdW-DF2, 7 differences between them of over 0.2 eV (0.61 on average) were 25% off, and 100% had the right sign. So rev-vdW-DF2 missed our pass mark (0.2 eV and 25%, with differences under 50% off and 85% right in sign). Trends between faces are barely tested. No measured case had a halogen, a precursor or a large ligand, or was on Mo or a compound.", "A random 75 early fragments were searched again, about three times as hard and from another seed. In rev-vdW-DF2 that found a state over 0.1 eV lower (3% of a mean formation energy) in 6 of them, by at most 0.8 eV. The larger ones among them had had about 50 to 65 starts on PET-MAD, where later ones have 112."], "first_starts_that_became_something_else_on_PET-MAD": {"SiFN(CH3)2* + F*": 13}, "formation_energy_eV": {"reaction": "2 CH4(g) + NH3(g) + SiH4(g) + 2 HF(g) → SiF2N(CH3)2* + 5.5 H2(g)", "rev-vdW-DF2": -2.75, "r²SCAN+rVV10": -2.88, "optB88-vdW": -2.88, "RPBE": -0.86, "range": "2.02 eV, 86% of their mean size (0.13 eV without RPBE)", "signs": "agree"}, "in_rev-vdW-DF2": {"bonded": "N to 1 Si; Si to 1 Mo and 1 Si", "bonds_to_the_slab_Å": {"N5–Si(s)": [1.93], "Si10–Mo(s)": [2.48], "Si10–Si(s)": [2.62]}, "own_bonds_Å": {"C1–N5": 1.49, "N5–C6": 1.49, "N5–Si10": 1.9, "Si10–F11": 1.63, "Si10–F12": 1.62}, "bader_charge_e": -0.46, "bader_charges_e": {"C1": 0.28, "N5": -1.52, "C6": 0.29, "Si10": 2.03, "F11": -0.86, "F12": -0.87}, "work_function_eV": {"clean": 4.58, "with_it": 4.12}, "d_band_centre_of_the_bonded_atoms_when_clean_eV": -0.28, "largest_move_of_a_slab_atom_Å": 0.33, "poses_and_their_eV_above_it_on_the_structures_mesh": [["N to 1 Si; Si to 1 Mo and 1 Si", 0.0], ["N to 1 Si; Si to 1 Mo and 2 Si", 0.05]], "structure_Å": "C1 0.00 0.00 2.48; H2 0.91 0.04 1.86; H3 -0.37 -1.04 2.50; H4 0.24 0.34 3.49; N5 -1.05 0.89 1.90; C6 -2.28 0.83 2.73; H7 -2.68 -0.20 2.71; H8 -3.03 1.52 2.33; H9 -2.04 1.12 3.76; Si10 -0.36 2.59 1.41; F11 0.82 2.78 2.50; F12 -1.53 3.50 2.07; Si(s) -1.26 0.57 0.00; Mo(s) 0.08 2.47 -1.04"}, "run_times": ["a search for a fragment's poses with the learned potential PET-MAD (96 atoms): 599 s on 16 vCPUs (AMD EPYC).", "relaxations with a learned potential, and not DFT (96 atoms): 52 s on one shared H100.", "rev-vdW-DF2 relaxation of a slab, 6 runs (84 to 96 atoms): 23 to 242 s each on 16 vCPUs (AMD EPYC).", "rev-vdW-DF2 single point on a slab, with a search for lower electronic states, 4 runs (84 to 96 atoms): 16 to 396 s each on 16 vCPUs (AMD EPYC).", "r²SCAN+rVV10 single point on a slab, with a search for lower electronic states, 2 runs (84 to 96 atoms): 92 to 142 s each on 16 vCPUs (AMD EPYC).", "optB88-vdW single point on a slab, with a search for lower electronic states, 2 runs (84 to 96 atoms): 29 to 95 s each on 16 vCPUs (AMD EPYC).", "RPBE single point on a slab, with a search for lower electronic states, 2 runs (84 to 96 atoms): 41 to 58 s each on 16 vCPUs (AMD EPYC).", "rev-vdW-DF2 force constants of an adsorbate by finite differences in the DFT code, 2 runs (96 atoms): 533 to 576 s each on 16 vCPUs (AMD EPYC)."]}